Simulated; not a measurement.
{"formula": "Zr3GeO8", "space_group": "I-42m", "property": "lattice thermal conductivity", "of": {"temperature_K": 600}, "method": {"name": "the phonons' Boltzmann equation with three-phonon, four-phonon and isotope scattering, and wave-like tunnelling between branches, on forces from r²SCAN", "program": "The DFT code, phono3py 4.13 and FourPhonon 1.3, with our own scripts for the force constants", "known_error": "In our test of r²SCAN near 300 K on 7 crystals with such strongly damped phonons, it was typically a factor of 1.4 from the measured value, and mostly too low."}, "notes": ["The conductivity is a mean over directions, for the perfect lattice as it is at 0 K, whether or not that survives to this temperature.", "The force constants were fitted to the forces in 118 randomly displaced supercells, with Born charges found by perturbation theory with r²SCAN.", "The strongest bonds set the cubic forces' share, which says little of a loosely held atom.", "The carriers' medians are weighted by the heat that each mode carries, and that of the free path needn't be the product of the other two. These medians follow whichever modes still carry the heat, so more scattering can raise them.", "Branches are counted from the lowest at each wavevector.", "The phonons' mesh has 810 wavevectors, and a listed mode's share of the heat is that of all its equivalent wavevectors together. The modes nearest Γ also stand for the longer waves that the mesh misses, so their shares, and those of the lowest frequencies, depend on the mesh. The four-phonon rates are sampled at random, so the lifetime and share of a mode that is scattered mostly that way can be far off.", "Tunnelling between branches is in the conductivity, and is left out of the shares of the heat and of the medians. Tunnelling isn't calculated again for any figure in grains, with one isotope or without four-phonon scattering.", "The grains' walls are taken to scatter every phonon.", "Wavevectors q are in the reciprocal axes of the conventional cell.", "The remaining notes are on the crystal's structure and ground state.", "The gap in r²SCAN is typically 20 to 30% too narrow, by our tests."], "caution": "Some of these results are doubtful; see the notes after them.", "values": {"conductivity_W_per_m_K": 2.6, "conductivity_by_axis_W_per_m_K": {"a": 2.8, "b": 2.8, "c": 2.3}, "isotopically_pure_conductivity_W_per_m_K": 2.7, "conductivity_in_100_nm_grains_W_per_m_K": 2.5, "lattice_thermal_diffusivity_mm2_per_s": 0.77, "isochoric_heat_capacity_MJ_per_m3_K": 3.45, "heat_carriers": {"median_free_path_nm": 3.9, "median_speed_km_per_s": 3.5, "median_lifetime_ps": 1.0, "percent_of_heat_capacity_that_carries_half_the_heat": 1.7}, "frequency_below_which_heat_is_carried_cm-1": {"50%": 94, "90%": 359}, "percent_of_heat_by_frequency_cm-1": {"0 to 100": 54, "100 to 200": 24, "200 to 300": 8, "300 to 400": 4, "400 to 500": 3, "500 to 600": 2, "over 600": 5}, "percent_of_heat_by_branch": {"1": 18, "2": 28, "3": 20, "4": 4, "5": 3, "6": 4, "7 to 36": 24}, "modes_that_carry_the_most_heat": [{"branch": 3, "at": "q = (1/9, 0, 0)", "equivalent_wavevectors": 4, "frequency_cm-1": 59, "speed_km_per_s": 7.7, "lifetime_ps": 4.7, "percent_of_heat": 4.6}, {"branch": 2, "at": "q = (1/9, 0, 1/5)", "equivalent_wavevectors": 8, "frequency_cm-1": 43, "speed_km_per_s": 4.7, "lifetime_ps": 6.5, "percent_of_heat": 3.8}, {"branch": 3, "at": "q = (0, 0, 1/5)", "equivalent_wavevectors": 2, "frequency_cm-1": 47, "speed_km_per_s": 7.4, "lifetime_ps": 8.8, "percent_of_heat": 3.2}, {"branch": 2, "at": "q = (1/9, 0, 0)", "equivalent_wavevectors": 4, "frequency_cm-1": 30, "speed_km_per_s": 3.9, "lifetime_ps": 9.8, "percent_of_heat": 2.6}, {"branch": 3, "at": "q = (1/9, 1/9, 1/5)", "equivalent_wavevectors": 8, "frequency_cm-1": 87, "speed_km_per_s": 6.7, "lifetime_ps": 2.1, "percent_of_heat": 2.4}, {"branch": 3, "at": "q = (1/9, 0, 1/5)", "equivalent_wavevectors": 8, "frequency_cm-1": 63, "speed_km_per_s": 6.5, "lifetime_ps": 2.1, "percent_of_heat": 2.4}, {"branch": 2, "at": "q = (1/9, 1/9, 1/5)", "equivalent_wavevectors": 8, "frequency_cm-1": 50, "speed_km_per_s": 4.8, "lifetime_ps": 4.1, "percent_of_heat": 2.2}, {"branch": 3, "at": "q = (1/9, 1/9, 0)", "equivalent_wavevectors": 4, "frequency_cm-1": 82, "speed_km_per_s": 7.2, "lifetime_ps": 3.0, "percent_of_heat": 2.2}], "heat_capacity_weighted_anharmonic_linewidth_percent_of_frequency": 4.9, "cubic_forces_at_classical_thermal_displacements_percent_of_harmonic": 18, "four_phonon_percent_of_heat_carrying_phonons_scattering": 15, "tunnelling_percent_of_conductivity": 29}, "structure": {"cell": {"a": 5.015, "c": 10.493}, "sites": [["Zr", "2a", 0, 0, 0], ["Zr", "4d", 0, 0.5, 0.25], ["Ge", "2b", 0, 0, 0.5], ["O", "8i", 0.1961, 0.1961, 0.1598], ["O", "8i", 0.2132, 0.2132, 0.4113]], "relaxed_in": "r²SCAN", "starting_structure": "a measured one from the Crystallography Open Database"}, "ground_state": {"method": "r²SCAN", "program": "dft", "energy_above_hull_meV_per_atom": 2, "magnetic_order": "none"}, "notes_on_the_results": {"notes": ["The conductivity would be 14% higher without four-phonon scattering, and 2% lower in the relaxation-time approximation.", "Our own correction for the longest sound waves, which phono3py's mesh samples poorly, gives 7% of the conductivity.", "At 600 K its phonons are strongly damped. Heat then also shifts their frequencies, which is left out, and can change the value by a third or more.", "A separate calculation of its harmonic spectrum, by frozen waves, found no imaginary mode at its own wavevectors."]}, "run_times": {"this_property": ["Drawing of randomly displaced supercells: 1 s on 4 vCPUs (Intel Xeon).", "r²SCAN single point, 38 runs: from 7 s to 45 s (both of those: 60 atoms, 2×2×2 k-mesh) on 16 vCPUs, summing to 10 min.", "r²SCAN single point, 84 runs: from 13 s (36 atoms, 2×2×2 k-mesh) to 71 s (60 atoms, 6 k-points) on 4 vCPUs, summing to 46 min.", "r²SCAN DFPT permittivity and Born charges with their ground state (12 atoms, 75 k-points, 144-point k-mesh for the field's response in a reduced basis): 5.8 min on 4 vCPUs (AMD EPYC).", "phono3py and FourPhonon, phonon Boltzmann transport with three-phonon scattering and randomly sampled four-phonon processes, after a fit of force constants to given forces (12 atoms, 810 three-phonon q-points): 3.5 min on 16 vCPUs (Intel Xeon).", "Together these used 7.1 vCPU-hours."]}}